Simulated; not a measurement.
{"formula": "Ag2CuFeO4", "space_group": "P2/m", "property": "relaxed structure and formation energy", "method": {"name": "r²SCAN+U (U = 2.5 eV on Fe)", "program": "dft", "known_error": "On oxides and halides with a U in our tests, it missed measured formation enthalpies by 0.03 eV per atom and volumes by 1% on average. Its competing phases and elements may have used any of our builds. Put on one zero, their energies agreed within 0.13 meV per atom in nine of ten, but about one magnetic run in fifty ended in another state."}, "notes": ["A learned potential took the relaxation's first steps, and DFT finished it. No distortion of lower symmetry was looked for, except any that an order of spins or orbitals brings, so the crystal may be unstable against one.", "The hull is built from a list of measured and predicted phases of these elements, in the same method. Most of those were relaxed by a learned potential and then loosely by DFT, which in a few left the potential's cell as it was.", "The energies of the metals with a U, and of O₂, F₂ and Cl₂, each have a shift that is fitted to measured formation enthalpies.", "A label such as Ag1 counts that element's sites, in the structure's order.", "The formation energy is relative to fcc Ag, fcc Cu, Fe's fitted energy and O₂'s fitted energy.", "Our list of phases has no other structure of this formula, so none was compared.", "r²SCAN binds monovalent Cu in oxides too weakly against divalent Cu and the metal, by about 0.1 eV for each Cu atom in our test against measurement. So it makes Cu₂O unstable against CuO and Cu, though the real one is stable.", "Its gap is called direct or indirect in the zone of the magnetic cell, which is 4 times as large as the crystal's primitive cell and folds its bands.", "r²SCAN+U can choose the wrong magnetic order, or give one to a crystal that really has none."], "caution": "Some of these results are doubtful; see the notes after them.", "values": {"formation_energy_eV_per_atom": -0.868, "energy_above_hull_meV_per_atom": 8, "band_gap_eV": 0.42, "gap_is_direct": false, "least_direct_gap_eV": 0.48, "density_g_per_cm3": 6.86, "volume_Å3_per_atom": 12.08, "magnetic_order": "antiferromagnetic", "kind_of_order_is_decided_in_this_method": true, "net_moment_μB_per_formula_unit": 0.0, "dimensions_of_bonding": 3, "is_polar": false, "nearest_neighbours_Å": {"Cu–O": 2.0, "Fe–O": 2.02, "Ag–O": 2.07}, "neighbours": {"Ag1": "2 O at 2.08 Å (180° apart) and 6 Ag (4 at 3.00 and 2 at 3.01 Å)", "Ag2": "2 O at 2.07 Å (180° apart) and 6 Ag (4 at 3.00 and 2 at 3.01 Å)", "Cu": "6 O at 2.00 Å [CuO₆ octahedron, angles 83 to 97°]", "Fe": "6 O (4 at 2.02 and 2 at 2.03 Å) [FeO₆ octahedron, angles 83 to 97°]", "O1": "2 Cu at 2.00 Å, 1 Fe at 2.03 Å and 1 Ag at 2.08 Å", "O2": "1 Cu at 2.00 Å, 2 Fe at 2.02 Å and 1 Ag at 2.07 Å"}, "shortest_distances_of_other_pairs_Å": {"Cu–Fe": 3.0, "Cu–Cu": 3.01, "Fe–Fe": 3.01, "Ag–Cu": 3.55, "Ag–Fe": 3.55}, "lowest_mixture_of_other_formulas": [{"formula": "AgCuO2", "space_group": "P6_3/mmc", "share_of_atoms": 0.5, "formation_energy_eV_per_atom": -0.585}, {"formula": "AgFeO2", "space_group": "R-3m", "share_of_atoms": 0.5, "formation_energy_eV_per_atom": -1.168, "structure_is_from": "the Materials Project"}], "energy_above_that_mixture_meV_per_atom": 8}, "structure": {"cell": {"a": 5.185, "b": 3.009, "c": 6.427, "beta": 105.42}, "sites": [["Ag", "1a", 0, 0, 0], ["Ag", "1e", 0.5, 0.5, 0], ["Cu", "1f", 0, 0.5, 0.5], ["Fe", "1g", 0.5, 0, 0.5], ["O", "2m", 0.1076, 0, 0.335], ["O", "2n", 0.3858, 0.5, 0.6654]], "relaxed_in": "r²SCAN+U (U = 2.5 eV on Fe)", "before_relaxation": {"source": "a calculated one, made by putting other elements into a structure from the Materials Project or the Crystallography Open Database and relaxing it with the learned potential PET-OMat", "space_group": "P2/m", "cell": {"a": 5.259, "b": 3.059, "c": 6.46, "beta": 106}, "sites": [["Ag", "1a", 0, 0, 0], ["Ag", "1e", 0.5, 0.5, 0], ["Cu", "1f", 0, 0.5, 0.5], ["Fe", "1g", 0.5, 0, 0.5], ["O", "2m", 0.1111, 0, 0.3352], ["O", "2n", 0.3893, 0.5, 0.6652]]}}, "notes_on_the_results": {"notes": ["Through its 6 O, Cu shares edges with 2 Cu and 4 Fe. Through its 6 O, Fe shares edges with 4 Cu and 2 Fe. That count leaves out Ag.", "The AgCuO₂ in the mixture lies 28 meV per atom below a measured form, which is in space group C2/m (COD 1509290).", "In its magnetic order, a distortion shifts atoms by up to 0.01 Å, which is averaged out in the structure that is given.", "Occupations of the d shells' natural orbitals, out of 1 for each spin, with U = 2.5 eV on Fe: Fe, majority 1.00 × 3, 0.99 × 2 and minority 0.28 × 2, 0.08 × 2, 0.06.", "The electrons with a U may settle in several states, and this is the lowest that a search found in this cell.", "The crystal has moments on Cu, which has no U, and in our tests on such compounds the gap in r²SCAN+U was typically a third of HSE06's."]}, "run_times": {"relaxation_and_ground_state": ["r²SCAN+U single point, 24 runs: from 6 s (8 atoms, 96 k-points, spin-polarised) to 2.6 min (32 atoms, 60 k-points, spin-polarised, light settings) on 4 vCPUs, summing to 10 min.", "r²SCAN+U single point, 3 runs (spin-polarised): from 9 s (16 atoms, 100 k-points, light settings) to 25 s (32 atoms, 60 k-points, light settings) on 16 vCPUs, summing to 56 s.", "r²SCAN+U single point, 2 runs (spin-polarised): 4 s (16 atoms, 512 k-points) and 6 s (32 atoms, 256 k-points) on one H100 GPU.", "r²SCAN+U search for the lowest filling of the orbitals, 3 runs (spin-polarised, light settings): from 29 s (32 atoms, 8 k-points) to 59 s (8 atoms, 30 k-points) on 4 vCPUs, summing to 2.0 min.", "r²SCAN+U relaxation, 4 runs (spin-polarised): from 5 s (8 atoms, 360 k-points, 6 steps) to 6 s (32 atoms, 60 k-points, 5 steps) on one H100 GPU, summing to 21 s.", "r²SCAN+U relaxation (8 atoms, 378 k-points, spin-polarised, 5 steps): 45 s on 4 vCPUs (Intel Xeon 6975P-C).", "r²SCAN+U single point with band energies (32 atoms, 256 k-points, bands at 211 k-points, spin-polarised): 8 s on one H100 GPU.", "r²SCAN+U single point with band energies, 2 runs (32 atoms, 256 k-points, spin-polarised): 2.4 min (bands at 30 k-points) and 7.0 min (bands at 46 k-points) on 16 vCPUs (Intel Xeon).", "Together these used 3.6 vCPU-hours and 40 s of an H100."]}}